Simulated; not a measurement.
{"formula": "K2Sr2PuO6", "space_group": "C2/m", "property": "effective masses", "method": {"name": "r²SCAN without spin–orbit coupling or phonons, as the bare bands' conductivity masses, averaged over each edge's carriers at 300 K", "program": "The DFT code and BoltzTraP2 26.3.1"}, "notes": ["A carrier's mass is the harmonic mean over directions.", "The distance to the next band is the least at one k-point, among the states within 0.1 eV of the edge.", "A density-of-states mass is that of one band with both spins which would hold as many carriers.", "The moments are held in their order, which a real crystal may have lost at 300 K. Another order, even of nearly the same energy, can halve or double a heavy mass.", "Values are capped at 50 mₑ. A heavier mass is only rough, and the interpolation's noise can make it far too light.", "In reality an actinide's 5f bands are much changed by spin–orbit coupling and by correlation, which are left out, so the figures for any edge that is made of them are only a rough guide.", "Coordinates of k are in the reciprocal axes of the conventional cell.", "The remaining notes are on the crystal's structure and ground state.", "A partly filled 5f shell has several states in r²SCAN, and a calculation can end in one that is up to 0.1 eV per atom above the lowest, with another gap and another ranking of the magnetic orders.", "r²SCAN puts the filled 5f levels of plutonium too high and the empty ones too low, so the real gap may be much wider than r²SCAN's, as it was by 1.5 to 2 eV in our tests of three dioxides.", "r²SCAN can choose the wrong magnetic order, or give one to a crystal that really has none."], "caution": "Some of these results are doubtful; see the notes after them.", "structure": {"cell": {"a": 6.307, "b": 10.589, "c": 6.54, "beta": 107.57}, "sites": [["K", "4g", 0, 0.1679, 0], ["Sr", "4h", 0, 0.3368, 0.5], ["Pu", "2c", 0, 0, 0.5], ["O", "4i", 0.2131, 0, 0.3169], ["O", "8j", 0.1964, 0.1458, 0.6795]], "relaxed_in": "r²SCAN", "starting_structure": "a calculated one from the Alexandria database"}, "values": {"electron_mass_mₑ": 18, "electron_masses_by_direction_mₑ": {"along b": 12, "along a": 14, "normal to the ab plane": "over 50"}, "electron_density_of_states_mass_mₑ": 7.7, "effective_density_of_conduction_states_at_300_K_per_cm3": 5.4e+20, "conduction_bottom_at": "Γ", "distance_to_the_next_conduction_band_of_its_spin_eV": 0.0, "distance_to_the_conduction_bottom_of_the_other_spin_eV": 0.64, "hole_mass_mₑ": 19, "hole_masses_by_direction_mₑ": {"at 13° from [10−1]": 9.5, "at 11° from [101]": 24, "along b": "over 50"}, "hole_density_of_states_mass_mₑ": 11, "effective_density_of_valence_states_at_300_K_per_cm3": 8.6e+20, "valence_top_at": "near k = (0.51, 0, −0.43)", "distance_to_the_next_valence_band_of_its_spin_eV": 0.83, "distance_to_the_valence_top_of_the_other_spin_eV": 1.43}, "ground_state": {"method": "r²SCAN", "program": "dft", "energy_above_hull_meV_per_atom": 47, "magnetic_order": "ferromagnetic", "kind_of_order_is_decided_in_this_method": false}, "notes_on_the_results": {"notes": ["Electrons, whose edge lies at Γ: 11.9 mₑ along b, 13.6 along a and 88 normal to the ab plane, with a harmonic mean of 17.8. Their density-of-states mass, that of one band with both spins which would hold as many carriers as all their valleys do, is 7.70 mₑ. At the edge's own wavevector, the next band of its spin lies 0.07 eV higher. Among the states within 0.1 eV of the edge, that vertical distance falls to zero. The other spin's edge lies about 0.64 eV higher.", "Holes, whose edge lies at a point near k = (0.51, 0, −0.43): 9.49 mₑ at 13° from [10−1], 24.0 at 11° from [101] and 110 along b, with a harmonic mean of 19.2. Their density-of-states mass, that of one band with both spins which would hold as many carriers as all their valleys do, is 10.5 mₑ. At the edge's own wavevector, the next band of its spin lies 0.93 eV lower. Among the states within 0.1 eV of the edge, that vertical distance falls to about 0.83 eV. The other spin's edge lies about 1.43 eV lower.", "HSE06 puts the valence top at zone-boundary point k = (0.5, 0.5, −0.5), so the holes' masses may differ from these.", "The gap of these bands, 0.84 eV, is well under HSE06's, 2.67, so their edges may be other states than the real ones, or have other shapes.", "The remaining notes are on the crystal's structure and ground state.", "The ground state's moments on plutonium are the spins alone, without the orbital moments that spin–orbit coupling brings. The real moments on plutonium, and their order, may be quite different, or they may vanish.", "The magnetic order is undecided, since the lowest states are too close to rank with confidence."], "on_the_method": {"known_error": "We have no test on magnets or on bands as narrow as its electrons' and holes', whose masses depend strongly on the functional, and whose real carriers often hop as small polarons."}}, "run_times": {"this_property": ["r²SCAN single point with band energies, 5 runs (11 atoms, 192 k-points, spin-polarised): from 28 s (bands at 84 k-points) to 2.1 min (bands at 320 k-points) on 16 vCPUs, summing to 4.8 min.", "BoltzTraP2, band interpolation and Boltzmann transport (11 atoms, 4 bands, 223 irreducible k-points): 3 s on 4 vCPUs (AMD EPYC).", "Together these used 78 vCPU-minutes."]}}